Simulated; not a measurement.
{"formula": "Tl3Cu2NiBr9", "space_group": "P-3m1", "property": "magnetic ground state among collinear orders", "method": {"name": "r²SCAN+U+rVV10 (U = 3 eV on Cu and 2.4 eV on Ni)", "program": "dft", "known_error": "On oxides and halides with a U in our tests, it told rightly whether a magnet has a net moment or is an antiferromagnet in 158 of 184, missed measured ordered moments by 0.3 μB on average, and gave an order to 10 of 11 that really have none. Its competing phases and elements may have used any of our builds. Put on one zero, their energies agreed within 0.13 meV per atom in nine of ten, but about one magnetic run in fifty ended in another state."}, "notes": ["The moments are spins alone, and a site's is that within a sphere whose radius is about 0.4 of its atom's shortest bond.", "A label such as Br1 counts that element's sites, in the structure's order.", "The values with spin–orbit coupling rest on a further run, with no atom moved and the spins started along c. All the others leave it out.", "The polarisation is averaged over about 0.1 eV.", "Moments that are too large can reverse the polarisation's sign, as they do in iron."], "caution": "Some of these results are doubtful; see the notes after them.", "structure": {"cell": {"a": 7.181, "c": 8.762}, "sites": [["Tl", "1a", 0, 0, 0], ["Tl", "2d", "1/3", "2/3", 0.3327], ["Cu", "2d", "1/3", "2/3", 0.8353], ["Ni", "1b", 0, 0, 0.5], ["Br", "3e", 0.5, 0, 0], ["Br", "6i", 0.1653, 0.8347, 0.6653]], "relaxed_in": "r²SCAN+U+rVV10 (U = 3 eV on Cu and 2.4 eV on Ni)", "starting_structure": "a calculated one from the Alexandria database"}, "values": {"magnetic_order": "ferrimagnetic", "kind_of_order_is_decided_in_this_method": true, "net_moment_μB_per_formula_unit": 0.04, "magnetisation_T": 0.001, "site_moments_μB": {"Cu": -0.33, "Ni": 1.47, "Br1": -0.12, "Br2": -0.04}, "spin_polarisation_at_fermi_level_percent": 43, "with_spin_orbit": {"sizes_of_spin_moments_μB": {"Cu": 0.29, "Ni": 1.47}, "net_spin_moment_μB_per_formula_unit": 0.28}, "without_it_on_the_same_k_points": {"sizes_of_spin_moments_μB": {"Cu": 0.3, "Ni": 1.47}, "net_spin_moment_μB_per_formula_unit": 0.23}, "list_of_orders": [{"order": "parallel spins on Ni with Cu opposed", "energy_meV_per_magnetic_atom": 0}, {"order": "spins opposed in 1/3 of the Ni–Ni pairs at 7.18 Å and half at 8.76 Å", "energy_meV_per_magnetic_atom": 17.9}, {"order": "spins opposed in none of the Ni–Ni pairs at 7.18 Å and all at 8.76 Å", "energy_meV_per_magnetic_atom": 40}, {"order": "spins opposed in 2/3 of the Ni–Ni pairs at 7.18 Å and none at 8.76 Å", "energy_meV_per_magnetic_atom": 54}]}, "ground_state": {"method": "r²SCAN+U+rVV10", "program": "dft", "energy_above_hull_meV_per_atom": 62}, "notes_on_the_results": {"notes": ["By their coarse meshes of k-points, the list's energies can be several meV off.", "The pairs that Br bridges at over 140° are Cu–Br–Cu at 5.05 Å (180°), all parallel; and Cu–Br–Ni at 5.08 Å (180°), all opposed.", "This is the lowest state found from 14 collinear starts. The list's distances and energies, per Ni, are from rougher runs with fewer k-points, on the structure relaxed from parallel spins. With the two compared states relaxed and with the full k-points, the best other state whose large spins aren't parallel (spins opposed in none of the pairs at 7.18 Å and all at 8.76 Å) lies 10.8 meV per Ni higher. The list leaves out further states, from +61 up.", "The electrons with a U may settle in several states, and this is the lowest that a search found in this cell.", "The ground state's Fermi level lies about 1.1 eV below a gap of about 0.6 eV, with 2 holes between them for every 15 atoms. The spin of the negative moments has a gap of 1.67 eV, with the Fermi level within 0.05 eV of its lower edge.", "The crystal comes out as a metal with its U, which suits insulators: a U favours moments, and an order of charges or orbitals that would open a gap can be missed."]}}